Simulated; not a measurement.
{"property": "XPS core-level shifts at a defect", "host": "zinc-blende CdTe", "formula": "CdTe", "space_group": "F-43m", "defect": "As on a site of Te next to As on a site of Te", "symbol": "As_Te–As_Te(+2)", "charge": 2, "series": ["Core-level shifts of As in zinc-blende CdTe", "Core-level shifts of the host's atoms around a guest on a site of Te next to As on a site of Te in zinc-blende CdTe"], "method": "Every value is calculated by DFT, and not measured, in the plane-wave PAW program VASP 6.6.1. The cell has 216 sites, on a lattice from r²SCAN in our DFT code, with one mean-value k-point, a cutoff of 320 eV and the PAW files As_GW, Cd and Te_GW. The start is the lowest state of this charge in an earlier search of many sites, shapes and spins, in r²SCAN and HSE06. Its relaxation is in the meta-GGA r²SCAN, as a closed shell. That state's bonds, charges and core levels are used to choose at most three atoms, within 5.5 Å of the defect. On that structure, r²SCAN, the screened hybrid HSE06 and the GGA PBEsol give each one's binding energy as the difference of two total energies (ΔSCF), without and with a whole core hole. Its electron leaves the cell, the valence electrons relax, and the atoms and the other core electrons are held. The hole has no spin, and there is no spin–orbit coupling. Such an energy holds a constant of the PAW file, so only its shift is given, from a reference in the same supercell. Our own code aligns each cell with the perfect one by its far atoms' core levels, and takes out the potential of a charged defect's images, as Kumagai and Oba's point charges (Phys. Rev. B 89, 195205) in the crystal's calculated static permittivity. Bader charges are from critic2, with the smooth valence density summed in the whole density's basins, so they can differ from all-electron ones. The warm-ups start from neutral atoms' density, which in a charged cell draws a harmless warning from VASP's mixer (BRMIX).", "definitions": "A positive shift is to a higher binding energy. It's that between two peaks of one sample, with one Fermi level, in the limit of few defects. A defect that moves the Fermi level also moves all the peaks together, which isn't counted. A charged defect's own potential is counted, with no screening by free carriers or by a nearby defect of the other sign. The initial-state part is from the Kohn–Sham core level in the ground state, and the screening part is the rest, which is negative where the electrons screen the hole better than at the reference. The final state is the one that an SCF with a closed shell reached, and there are no satellites, widths or intensities. Few atoms lie beside a dilute defect, so a shift doesn't show that its peak could be seen. A small v is a vacancy.", "lab_check": "This method missed its lab check, whose mark was a mean miss of 25%. On 36 shifts of a host's atom with one or two known bonds changed, r²SCAN's mean miss was 0.63 eV, or 56% of the measured shifts' mean size (59% in HSE06 and 52% in PBEsol). Of the 34 that were measured at 0.3 eV or more, it gave 33 the right sign and 1 almost no shift, but it gave the smaller shift of Si–H in silicon the wrong sign. All are lines of O, C, Si, Ge or As, so no metal's line was checked, and none was measured at a lone defect in a bulk crystal. They are of the same bond at a surface, at an interface or in a film, where its strain, screening and charge differ. Our shift was too large in 13 of the 14 where our defect was charged (mostly O–H), and too small in 15 of the 22 where it was neutral. On 6 shifts between two forms of a guest, mostly in heavily doped or implanted samples, r²SCAN's mean miss was 2.55 eV (89%), with every sign right. Most of that miss is from two shifts in SiO₂ between forms of opposite charge, which it made about 2.5 times too large.", "known_error": "In our tests in r²SCAN, a cell about twice as large moved 35 shifts at 16 charged defects by a mean 0.02 eV (1.5% of their mean size) and at most 0.08, and 12 shifts at 6 neutral ones by a mean 0.04 eV (6%) and at most 0.15, at a deep defect in silicon. A cutoff of 600 eV with harder PAW files for the light elements moved 20 shifts by a mean 0.01 eV (0.7%). Like atoms' core levels in the perfect cells differ by up to 0.04 eV, and mostly by under 0.01, so a shift of under 0.1 eV means little. Searching 61 defects again, with three times the random moves, found a lower state at 7 of their 183 stable charges (4%).", "notes": ["This PAW file for As freezes the shallow 3d shell that holds the hole, which can put its shifts off, above all beside O or F. "], "lines": [{"line": "As 3d", "atom": "As1", "which": "the defect's own As", "neighbours_in_r²SCAN": "1 As at 2.45 Å and 3 Cd at 2.58 to 2.68 Å", "Bader_charge_in_r²SCAN_e": -0.47, "against": "the line of As_Te(-1) in the same crystal", "shift_eV": {"r²SCAN": 1.57, "HSE06": 1.62, "PBEsol": 1.41}, "agreement_between_methods": "The three methods agree on the sign. They span 0.21 eV, or 14% of their mean size.", "parts_in_r²SCAN_eV": {"initial_state": 1.55, "screening": 0.02}, "alignment_and_images_included_in_r²SCAN_eV": 0.53, "reference_sites_in_r²SCAN": [{"neighbours": "4 Cd at 2.59 Å", "Bader_charge_e": -0.69}]}, {"line": "As 3d", "atom": "As2", "which": "the defect's own As", "neighbours_in_r²SCAN": "1 As at 2.45 Å, 2 Cd at 2.63 to 2.86 Å and 1 Te at 2.71 Å", "Bader_charge_in_r²SCAN_e": -0.26, "against": "the line of As_Te(-1) in the same crystal", "note": "With the hole the lowest empty level lies only 0.18 eV in PBEsol above the highest filled one, at this k-point. So some charge may have fallen towards that hole, or another final state may lie close by, and this shift is less sure.", "shift_eV": {"r²SCAN": 2.2, "HSE06": 2.28, "PBEsol": 1.94}, "agreement_between_methods": "The three methods agree on the sign. They span 0.34 eV, or 16% of their mean size.", "parts_in_r²SCAN_eV": {"initial_state": 2.24, "screening": -0.04}, "alignment_and_images_included_in_r²SCAN_eV": 0.53, "reference_sites_in_r²SCAN": [{"neighbours": "4 Cd at 2.59 Å", "Bader_charge_e": -0.69}]}, {"line": "Cd 3d", "atom": "Cd4", "which": "the Cd whose bonds the defect changes most, or one of several such, which is on or near a site of its own, 2.6 Å from the nearest part of the defect", "neighbours_in_r²SCAN": "1 As at 2.63 Å and 3 Te at 2.73 to 3.23 Å", "Bader_charge_in_r²SCAN_e": 0.56, "against": "the line of Cd in the perfect crystal", "shift_eV": {"r²SCAN": 0.64, "HSE06": 0.68, "PBEsol": 0.6}, "agreement_between_methods": "The three methods agree on the sign. They span 0.08 eV, or 13% of their mean size.", "parts_in_r²SCAN_eV": {"initial_state": 0.68, "screening": -0.04}, "alignment_and_images_included_in_r²SCAN_eV": 0.31, "reference_sites_in_r²SCAN": [{"neighbours": "4 Te at 2.84 Å", "Bader_charge_e": 0.6}]}], "structure_in_r²SCAN": {"shape": "One As lies between the sites, with 1 As at 2.45 Å and 3 Cd at 2.58 to 2.68 Å. One As lies between the sites, with 1 As at 2.45 Å, 2 Cd at 2.63 to 2.86 Å and 1 Te at 2.71 Å. A 4-fold site of Te is empty, 3.60 Å from the As and 1.99 Å from the As. A 4-fold site of Te is empty, 1.17 Å from the As and 3.62 Å from the As. The two empty sites are 4.64 Å apart. Those two atoms are 2.45 Å apart.", "largest_force_eV_per_Å": 0.02, "triplet_above_the_closed_shell_at_this_structure_and_k_point_eV": 1.25, "nearest_and_most_shifted_atoms": {"columns": "atom, x, y and z (Å from the defect's middle), Bader charge (e), and initial-state shift (eV; As 3d, Cd 3d and Te 3d) from its own site in the perfect crystal, or for one of the defect's own atoms from its reference", "rows": ["As1 0.002 0.797 -0.875 -0.47 +1.55", "As2 -0.956 -0.553 0.936 -0.26 +2.24", "Cd3 2.449 0.178 -0.333 +0.55 +0.67", "Cd4 -0.877 -0.033 3.510 +0.56 +0.68", "Cd5 -1.138 3.060 -0.049 +0.60 +0.39", "Cd6 -1.165 -0.175 -3.078 +0.59 +0.27", "Te7 -2.960 1.220 1.386 -0.44 +0.81", "Cd8 -1.600 -3.122 -0.140 +0.60 +0.46", "Cd9 2.510 3.549 -3.700 +0.56 +0.79", "Cd10 2.533 -3.803 3.657 +0.57 +0.81", "Te11 -3.205 -1.824 -1.993 -0.57 +0.15", "Cd12 -4.783 -0.252 -0.287 +0.58 +0.32", "Te13 0.350 -4.803 -1.526 -0.60 +0.46", "Te14 -2.726 -1.723 4.826 -0.58 +0.52", "Te15 -2.725 1.472 -4.864 -0.59 +0.33", "Te16 -2.752 4.731 -1.671 -0.59 +0.38", "Te17 3.831 1.546 1.654 -0.58 +0.52", "Te18 3.793 -1.698 4.926 -0.58 +0.54", "Te19 0.626 1.661 5.029 -0.56 +0.52"]}, "references": {"As_Te(-1)": "One As lies on a 4-fold site of Te, with 4 Cd at 2.59 Å."}, "primitive_cell_Å": ["3.2787 -3.2787 0.0000", "-3.2787 0.0000 -3.2787", "3.2787 3.2787 0.0000"], "supercell_matrix": [[-3, -6, -3], [-3, 0, 3], [-3, 0, -3]], "nearest_image_Å": 19.7}, "run_times": ["r²SCAN relaxation in VASP, with core levels and a triplet's single point, 2 runs (216 atoms): 1,800 to 4,090 s each on 16 vCPUs (AMD EPYC).", "r²SCAN relaxation of the perfect cell in VASP, with core levels (216 atoms): 1,719 s on 16 vCPUs (AMD EPYC).", "r²SCAN single point in VASP, and its Bader charges in critic2, 3 runs (216 atoms): 1,289 to 2,111 s each on 16 vCPUs (AMD EPYC).", "r²SCAN single points without a core hole and with each, in VASP, from a semilocal warm-up, 4 runs (216 atoms): 1,744 to 4,147 s each on 16 vCPUs (Intel Xeon).", "HSE06 single point without a core hole, in VASP, from a semilocal warm-up, 3 runs (216 atoms): 5,432 to 6,219 s each on 16 vCPUs (AMD EPYC, Intel Xeon).", "HSE06 single point with a core hole, in VASP, from a semilocal warm-up, 6 runs (216 atoms): 4,794 to 8,454 s each on 16 vCPUs (AMD EPYC, Intel Xeon).", "PBEsol single points without a core hole and with each, in VASP, from a semilocal warm-up, 4 runs (216 atoms): 1,203 to 2,412 s each on 16 vCPUs (AMD EPYC, Intel Xeon).", "PBEsol single point without a core hole, in VASP, from a semilocal warm-up (216 atoms): 646 s on 16 vCPUs (Intel Xeon)."]}